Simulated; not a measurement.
{"formula": "NiAs2", "space_group": "Pbca", "property": "plasma frequency and Fermi velocity", "method": {"name": "r²SCAN", "program": "The DFT code and BoltzTraP2 26.3.1", "known_error": "In our tests on 28 metals, its plasma frequencies missed the measured ones by 13% in the median and were mostly too high, most of all in the magnets Fe and FeSn, at 1.7 and 2.6 times the measured."}, "notes": ["BoltzTraP2 interpolated the bands from 1716 irreducible k-points. The sums over the Fermi surface are at 300 K, without spin–orbit coupling. The plasma frequency is Drude's, unscreened. All electrons are taken to have one mean free path λ, which isn't calculated. Correlations that make electrons heavier are left out."], "structure": {"cell": {"a": 5.758, "b": 5.837, "c": 11.443}, "sites": [["Ni", "8c", 0.0036, 0.1755, 0.1285], ["As", "8c", 0.1197, 0.5554, 0.181], ["As", "8c", 0.1342, 0.1892, 0.9311]], "relaxed_in": "r²SCAN", "starting_structure": "a calculated one from the Materials Project"}, "values": {"plasma_frequency_eV": 1.87, "rms_fermi_velocity_1e5_m_per_s": 3.82, "resistivity_times_mean_free_path_1e-16_ohm_m2": 56.5, "lowest_plasma_frequency_eV": 1.69, "highest_plasma_frequency_eV": 2.01, "resistivity_times_mean_free_path_along_best_axis_1e-16_ohm_m2": 48.4, "resistivity_times_mean_free_path_along_worst_axis_1e-16_ohm_m2": 64.5}, "ground_state": {"method": "r²SCAN", "program": "dft", "energy_above_hull_meV_per_atom": 0, "magnetic_order": "none"}, "notes_on_the_results": {"notes": ["The plasma frequency is 2.01 eV along c, 1.91 along b and 1.69 along a, with a root mean square of 1.87. On their own k-mesh, these sums have 0.15 states per eV and atom at the Fermi level.", "The resistivity times λ is 48.4 × 10⁻¹⁶ Ω m² along c, 58.9 along b and 64.5 along a, with a harmonic mean of 56.5."]}, "run_times": {"this_property": ["r²SCAN single point with band energies, 11 runs (24 atoms, 144 k-points): from 25 s (bands at 42 k-points) to 1.7 min (bands at 572 k-points) on 16 vCPUs (AMD EPYC), summing to 14 min.", "BoltzTraP2, band interpolation and Boltzmann transport, 5 runs (24 atoms, 7 bands): from 3 s (42 irreducible k-points) to 21 s (1,716 irreducible k-points) on 4 vCPUs (AMD EPYC), summing to 37 s.", "Together these used 3.9 vCPU-hours."]}}